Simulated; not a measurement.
{"formula": "Mg4HgS5", "space_group": "R3m", "property": "point defect", "of": {"defect": "Li on Hg's site"}, "method": {"name": "DD-RSH-CAM supercell at one k-point, with the atoms held where r²SCAN left them after a search in PBEsol, and corrected for its size", "program": "VASP 6.6.1, with our DFT code for the band gap and the permittivities, and pydefect 0.10.1 for the correction", "known_error": "Four deep acceptors' levels were 0.4 to 1.2 eV deeper than measured."}, "notes": ["Charges from +1 to −1 were calculated, in a supercell of 70 atoms whose images lie 10.7 Å apart. There, at one mean-value k-point, away from Γ, VASP relaxed eleven defect structures with PBEsol, and then, with r²SCAN, the best at each charge that the defect held. A relaxation stops, often at its first step in the second functional, once it is predicted to gain under 4 meV more in the first or 8 meV in the second, and that gain is counted. One that runs out of steps may have up to 50 meV left. The size correction (after Kumagai and Oba) uses a static permittivity of 7.3 to 8.7 by axis.", "This Li has no valence electron left to give once the defect's charge is −1, so at +1 the further holes are on the host's atoms. Only the nearest neighbours are listed, so longer bonds may be left out.", "The remaining notes are on the crystal's structure and ground state.", "The gap in r²SCAN is typically 20 to 30% too narrow, by our tests."], "caution": "Some of these results are doubtful; see the notes after them.", "values": {"host_band_gap_eV": 3.16, "stable_charges": null, "transition_levels": [{"charges": "+1/-1", "above_valence_band_eV": null, "below_conduction_band_eV": null}]}, "structure": {"cell": {"a": 4.044, "c": 49.432}, "sites": [["Mg", "3a", 0, 0, 0], ["Mg", "3a", 0, 0, 0.1969], ["Mg", "3a", 0, 0, 0.3988], ["Mg", "3a", 0, 0, 0.7978], ["Hg", "3a", 0, 0, 0.597], ["S", "3a", 0, 0, 0.1472], ["S", "3a", 0, 0, 0.3492], ["S", "3a", 0, 0, 0.5454], ["S", "3a", 0, 0, 0.7482], ["S", "3a", 0, 0, 0.9505]], "relaxed_in": "r²SCAN", "starting_structure": "a calculated one from the Alexandria database"}, "ground_state": {"method": "r²SCAN", "program": "our DFT code", "energy_above_hull_meV_per_atom": 38, "magnetic_order": "none"}, "notes_on_the_results": {"notes": ["VASP then ran DD-RSH-CAM on two of the defect's structures and on the perfect cell, with the atoms held. Those are the states that were stable in r²SCAN or might become so, and the hybrid hasn't tested any other charge. The valence-band top is the perfect cell's highest level, moved by r²SCAN's step from its k-point to the true top, and the gap of 3.2 eV is DD-RSH-CAM's by our DFT code. These values leave out spin–orbit coupling, which narrows the ground state's gap by 0.03 eV. DD-RSH-CAM's share of exact exchange falls from 100% at short range to 22% at long range, which is the inverse of the crystal's electronic permittivity, and is half way between at 0.4 Å.", "As the Fermi level rises through the gap, the defect's charge seems to go from +1 to −1. (+1/−1) isn't settled: at a charge of 0, the search for a trapped hole found only one that has at most a quarter of its orbital on any one atom, and whose depth this method can't give. Whatever that state's energy, the charges +1 and −1 cross 1.04 eV above the valence-band top and 2.12 eV below the conduction-band bottom, so the acceptor level is at least that deep. The charge of +1 may not be stable at all, since the state at a charge of 0 may lie lower.", "Counting from the valence-band top, the study from r²SCAN's energies, in HSE06's gap of 2.3 eV, has (+1/−1) unsettled at 0.35 eV. Not all of that study's levels are settled.", "At a charge of −1, it has 4 S at 2.41 Å, where Hg had 4 S at 2.54 Å. At a charge of +1, it has 4 S at 2.29 to 2.41 Å, where Hg had 4 S at 2.54 Å, and lies 0.5 Å off the site, and 2 S atoms have moved 0.9 to 1.0 Å off their sites, and two S have formed a bond of 2.11 Å."]}, "run_times": {"this_property": ["Our DFT code, r²SCAN DFPT permittivity and Born charges with their ground state (10 atoms, 100 k-points, further k-points of its own for the field's response): 29 s on 16 vCPUs (AMD EPYC).", "Our DFT code, RPA@r²SCAN dielectric matrix at one q-point with its ground state (10 atoms, 4 k-points, 974 empty bands, 150 eV screening cutoff): 12 s on 16 vCPUs (AMD EPYC).", "Our DFT code, DD-RSH-CAM single point (10 atoms, 49 k-points): 32 s on 16 vCPUs (AMD EPYC).", "Our DFT code, r²SCAN single point (10 atoms, 49 k-points): 8 s on 4 vCPUs (AMD EPYC).", "Our DFT code, HSE06 single point (10 atoms, 49 k-points): 19 s on 16 vCPUs (Intel Xeon).", "Our DFT code, r²SCAN single point with band energies (10 atoms, 100 k-points, bands at 4 k-points): 6 s on 4 vCPUs (AMD EPYC).", "Our DFT code, r²SCAN DFPT Γ-point phonons, permittivity and Born charges with their ground state (10 atoms, 100 k-points, further k-points of its own for the field's response): 55 s on 16 vCPUs (AMD EPYC).", "pydefect, finite-size charge corrections, 18 runs: 2 to 6 s each on 4 vCPUs, summing to 52 s.", "Its runs, timed or not, include those on the perfect crystal, and the semilocal search for the defect's structures."]}}